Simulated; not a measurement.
{"formula": "MgCrV(PO4)2(OH)2", "space_group": "P-1", "property": "electric field gradients and quadrupole couplings", "method": {"name": "r²SCAN+U (U = 1 eV on Cr and 1 eV on V)", "program": "dft", "known_error": "In our tests on 74 crystals, none a known magnet or with a U, 83 quadrupole couplings lay typically 10% from the measured ones, but small ones can be far off, and in four salts with nearly degenerate d orbitals Fe's Mössbauer splittings were mostly 1.6 to 3 times too large."}, "notes": ["The gradients are for atoms at rest. Vzz is the tensor's principal value of largest size. A coupling is the size of eQVzz/h, for the isotope's tabulated quadrupole moment Q (Stone, IAEA, INDC(NDS)-0833, 2021). A site's number counts its element's sites in the structure's order.", "The gradients are those of the magnetic state, whose order, uneven filling of the orbitals or slight distortion can give a site a gradient or an asymmetry that the structure's symmetry forbids. Where it makes a site's atoms differ, the largest is given. An NQR line leaves out the hyperfine field of that order, which would split it.", "Our tests had no ²H. Where water or a CH₃, NH₃ or NH₄ group turns, a measured coupling is an average, and can be far smaller.", "The remaining notes are on the crystal's structure and ground state.", "In our tests on oxides, the gap in r²SCAN with a U missed measured ones by 0.5 eV on average, and was about as often too wide as too narrow.", "r²SCAN+U can choose the wrong magnetic order, or give one to a crystal that really has none."], "caution": "Some of these results are doubtful; see the notes after them.", "structure": {"cell": {"a": 5.135, "b": 5.362, "c": 7.251, "alpha": 110.6, "beta": 107.93, "gamma": 92.81}, "sites": [["Mg", "1a", 0, 0, 0], ["Cr", "1c", 0, 0.5, 0], ["V", "1f", 0.5, 0, 0.5], ["H", "2i", 0.0164, 0.1406, 0.6918], ["P", "2i", 0.3864, 0.5989, 0.7469], ["O", "2i", 0.1239, 0.8578, 0.2422], ["O", "2i", 0.1977, 0.6897, 0.8803], ["O", "2i", 0.3067, 0.3194, 0.1022], ["O", "2i", 0.3129, 0.2904, 0.6359], ["O", "2i", 0.3437, 0.7502, 0.6013]], "relaxed_in": "r²SCAN+U (U = 1 eV on Cr and 1 eV on V)", "starting_structure": "a calculated one from the Materials Project"}, "values": {"sites": {"Mg": {"Vzz_1e21_V_per_m2": -0.86, "asymmetry": 0.45, "isotope": "25Mg", "quadrupole_coupling_size_MHz": 4.12, "highest_NQR_line_MHz": 1.19}, "Cr": {"Vzz_1e21_V_per_m2": -1.21, "asymmetry": 0.96, "isotope": "53Cr", "quadrupole_coupling_size_MHz": 4.38, "highest_NQR_line_MHz": 2.5}, "V": {"Vzz_1e21_V_per_m2": -8.12, "asymmetry": 0.34, "Vzz_axis": "at 72° to its shortest bond (to O)", "isotope": "51V", "quadrupole_coupling_size_MHz": 10.2, "highest_NQR_line_MHz": 2.16}, "H": {"Vzz_1e21_V_per_m2": 3.6, "asymmetry": 0.07, "isotope": "2H", "quadrupole_coupling_size_MHz": 0.249, "highest_NQR_line_MHz": 0.191}, "P": {"Vzz_1e21_V_per_m2": -2.11, "asymmetry": 0.36}, "O1": {"Vzz_1e21_V_per_m2": 9.1, "asymmetry": 0.71, "isotope": "17O", "quadrupole_coupling_size_MHz": 5.63, "highest_NQR_line_MHz": 1.56}, "O2": {"Vzz_1e21_V_per_m2": 9.93, "asymmetry": 0.53, "isotope": "17O", "quadrupole_coupling_size_MHz": 6.15, "highest_NQR_line_MHz": 1.76}, "O3": {"Vzz_1e21_V_per_m2": 9.96, "asymmetry": 0.45, "isotope": "17O", "quadrupole_coupling_size_MHz": 6.17, "highest_NQR_line_MHz": 1.78}, "O4": {"Vzz_1e21_V_per_m2": 9.44, "asymmetry": 0.29, "isotope": "17O", "quadrupole_coupling_size_MHz": 5.84, "highest_NQR_line_MHz": 1.73}, "O5": {"Vzz_1e21_V_per_m2": 9.85, "asymmetry": 0.1, "isotope": "17O", "quadrupole_coupling_size_MHz": 6.1, "highest_NQR_line_MHz": 1.83}}}, "ground_state": {"method": "r²SCAN+U", "program": "dft", "energy_above_hull_meV_per_atom": 0, "magnetic_order": "antiferromagnetic"}, "notes_on_the_results": {"notes": ["By Löwdin's projections, V's d orbitals hold 3.15 electrons, and dxy + dx²−y² − (dxz + dyz)/2 − dz² is −0.68, with z along the axis of Vzz. These counts move charge from anions to cations, so they compare only between sites with like neighbours, and to about 0.03 electron. A positive imbalance makes Vzz more positive, but uneven p orbitals, which aren't counted, often outweigh it.", "Where the asymmetry is near 1, Vzz's sign and axis say little.", "The remaining notes are on the crystal's structure and ground state.", "The electrons with a U may settle in several states, and this is the lowest that a search found in this cell."]}, "run_times": {"this_property": ["r²SCAN+U single point with electric field gradients (34 atoms, 120 k-points, spin-polarised): 1.9 min on 16 vCPUs (Intel Xeon).", "r²SCAN+U single point (34 atoms, 120 k-points, spin-polarised): 52 s on 16 vCPUs (AMD EPYC).", "Together these used 44 vCPU-minutes."]}}